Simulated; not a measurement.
{"material": "amorphous Hf₆₅Al₃₅ oxide", "family": "amorphous high-κ oxides", "design": {"base": "Hf", "second": "Al", "second_percent": 35, "third": null, "third_percent": 0, "fourth": null, "fourth_percent": 0, "nitrogen": 0}, "nominal_atomic_percent": {"Al": 12.39, "Hf": 23.01, "O": 64.6}, "method": "One cell of this glass, which learned potentials quenched from the melt and DFT then relaxed. One cell's values scatter about the glass's. Springs kept the hot anions from pairing. So fast a quench leaves more disorder than a real glass has, and the composition may really crystallise or unmix. VASP then calculated the cells in r²SCAN+rVV10 at one k-point, without spin. A learned potential proposes how the ions follow a strain or a field, and directions in which it slides are pinned. That can leave one cell's modulus a fifth too high. The moduli are Voigt's averages, an upper bound. Neighbours are counted within 1.32 times the cation's usual distance to its three nearest anions, and their means are over the cations. The mean bond length averages each kind of bond's median. The formation energy is from the elements' crystals and molecules, with no correction. The electrons' responses are plain r²SCAN's. The spectrum is of independent electrons on a finer mesh, with the empty bands raised by HSE06's shift. Tauc's line is fitted where α is 30,000 to 200,000 per cm, and no gap is given where it ends well below the cells' lowest transitions. The index is at 633 nm, from ε∞ in a finite field, with that spectrum's dispersion.", "check_against_measurements": {"summary": "Against measurements on dense films and bulk glasses of oxides and oxynitrides, this method's mean error, and its root-mean-square error in a change, were: density 1% low and 5% (45 cases); Young's modulus 18% low and 21% (29 cases); index 1% high and 3% (34 cases); dielectric constant κ 3% low and 37% (76 cases); Tauc gap 13% low and 23% (31 cases, and 1 with no value). Over amorphous materials of all sorts, they were 1% high and 2% for 50 bond lengths, and 1% high and 13% for 53 coordination numbers. No formation energy or thermal conductivity was compared.", "properties": {"density": {"bar": "met", "least_change_taken_as_resolved": "12%"}, "Young's modulus": {"bar": "missed, with an error in a change of 21% (23% among films), against a bar of 11% and 64% for predicting no change", "least_change_taken_as_resolved": "26%"}, "refractive index": {"bar": "missed, with an error in a change of 4.1% among films, against a bar of 3.5% and 19% for predicting no change", "least_change_taken_as_resolved": "7%"}, "dielectric constant κ": {"bar": "missed, with an error in a change of 37% (45% among films), against a bar of 15% and 90% for predicting no change", "least_change_taken_as_resolved": "57%"}, "Tauc gap": {"bar": "missed, with an error in a change of 23%, against a bar of 9% and 39% for predicting no change", "least_change_taken_as_resolved": "26%"}, "mean bond length": {"bar": "missed, with an error in a change of 2.7% among films, against a bar of 2% and 22% for predicting no change", "least_change_taken_as_resolved": "4%"}, "mean coordination number": {"bar": "missed, with an error in a change of 13% (15% among films), against a bar of 10% and 69% for predicting no change", "least_change_taken_as_resolved": "17%"}}}, "atoms_in_the_cell": {"Al": 12, "Hf": 23, "O": 64}, "density_g_per_cm3": 7.642, "youngs_modulus_gpa": 137.675, "mean_coordination": 5.743, "mean_bond_length_angstrom": 2.02, "formation_energy_ev_per_atom": -3.554, "static_dielectric_constant": 15.6, "refractive_index": 1.97, "tauc_gap_ev": 5.646, "bulk_modulus_gpa": 115.334, "shear_modulus_gpa": 52.909, "electronic_dielectric_constant": 3.78, "hse06_gap_between_levels_at_gamma_ev": 5.512, "failures": [], "structure_from_the_learned_potential": {"cubic_cell_side_angstrom": 10.686, "positions_angstrom": {"Al": [[3.249, 8.732, 8.614], [7.532, 8.42, 5.733], [3.616, 3.195, 0.305], [7.333, 7.578, 2.74], [1.655, 4.056, 6.863], [1.219, 2.537, 1.92], [1.874, 6.589, 9.122], [9.072, 4.4, 2.223], [1.566, 6.54, 6.23], [0.303, 4.585, 0.338], [10.064, 3.356, 7.984], [1.318, 4.756, 3.682]], "Hf": [[10.387, 8.772, 7.494], [2.376, 7.783, 2.416], [8.024, 3.187, 9.792], [10.262, 7.586, 0.597], [5.381, 0.182, 6.646], [7.787, 8.775, 9.126], [2.442, 10.486, 0.509], [4.575, 6.435, 5.501], [10.133, 0.652, 9.971], [5.454, 0.398, 9.976], [2.663, 9.649, 5.478], [2.255, 1.091, 7.674], [4.626, 5.563, 2.506], [3.77, 2.768, 4.818], [10.21, 8.46, 4.068], [5.046, 5.981, 9.819], [5.17, 10.528, 2.961], [8.112, 10.292, 1.544], [5.103, 3.276, 7.967], [8.591, 0.469, 4.788], [6.571, 2.655, 2.294], [7.257, 5.841, 7.508], [8.937, 4.114, 5.253]], "O": [[1.446, 0.291, 9.386], [1.172, 10.182, 6.795], [8.396, 4.148, 7.666], [9.652, 5.675, 1.111], [1.999, 5.116, 5.292], [4.569, 10.067, 4.849], [9.553, 9.604, 5.727], [7.594, 5.489, 5.613], [6.897, 9.685, 10.644], [2.344, 5.726, 2.615], [1.006, 0.95, 1.272], [8.273, 7.777, 4.249], [8.502, 8.069, 1.555], [1.619, 8.604, 0.71], [1.625, 8.998, 3.936], [3.712, 9.76, 7.287], [7.425, 0.963, 3.198], [6.498, 6.095, 2.596], [1.493, 8.21, 8.475], [9.53, 10.175, 3.202], [4.29, 6.6, 0.826], [8.295, 7.826, 7.216], [3.734, 1.436, 0.224], [10.041, 4.038, 9.654], [4.203, 1.327, 8.274], [9.757, 9.719, 0.379], [8.592, 1.344, 0.416], [4.008, 4.134, 9.529], [4.866, 3.751, 1.498], [2.98, 7.562, 6.082], [3.284, 3.352, 6.78], [5.495, 2.167, 6.176], [1.629, 5.6, 7.734], [7.051, 10.172, 5.651], [3.92, 9.667, 9.932], [7.709, 3.754, 1.009], [9.315, 10.108, 8.51], [5.27, 5.248, 7.164], [6.331, 10.134, 8.248], [4.905, 1.855, 3.466], [8.978, 2.143, 5.595], [6.344, 2.12, 9.248], [6.036, 0.89, 1.25], [10.419, 3.381, 1.676], [6.494, 7.191, 9.083], [5.984, 7.627, 6.009], [7.936, 3.659, 3.454], [4.124, 7.249, 3.655], [1.081, 6.127, 10.544], [6.549, 9.169, 2.689], [9.25, 1.925, 8.656], [3.55, 9.761, 2.13], [2.79, 1.068, 5.616], [0.171, 7.46, 5.866], [10.611, 4.132, 6.442], [4.586, 4.611, 4.397], [0.349, 7.415, 2.583], [1.946, 3.572, 0.649], [1.116, 2.679, 7.95], [10.218, 4.836, 3.787], [3.608, 7.022, 8.912], [2.008, 3.059, 3.476], [9.571, 7.667, 9.343], [6.552, 4.631, 9.223]]}}, "structure_relaxed_by_dft": {"cubic_cell_side_angstrom": 10.582, "positions_angstrom": {"Al": [[3.244, 8.627, 8.551], [7.561, 8.526, 5.713], [3.625, 3.183, 0.354], [7.254, 7.54, 2.716], [1.374, 3.903, 6.763], [1.238, 2.437, 1.91], [1.922, 6.434, 8.954], [8.897, 4.515, 2.237], [1.633, 6.305, 6.01], [0.343, 4.454, 0.353], [9.529, 2.84, 7.254], [1.085, 4.617, 3.483]], "Hf": [[10.346, 8.574, 7.32], [2.447, 7.641, 2.263], [7.992, 3.233, 9.742], [10.216, 7.499, 0.49], [5.333, 0.197, 6.556], [7.851, 8.879, 9.077], [2.368, 10.399, 0.437], [4.899, 6.426, 5.57], [10.022, 0.843, 9.744], [5.426, 0.439, 9.901], [2.715, 9.342, 5.356], [2.24, 1.012, 7.453], [4.577, 5.511, 2.607], [3.643, 2.775, 4.799], [10.062, 8.218, 3.828], [5.069, 6.028, 9.913], [5.061, 10.413, 2.908], [8.088, 10.257, 1.541], [4.967, 3.249, 7.911], [8.686, 0.542, 4.731], [6.483, 2.642, 2.37], [7.237, 5.948, 7.725], [8.608, 4.424, 5.21]], "O": [[1.448, 0.325, 9.223], [1.196, 9.99, 6.565], [8.146, 4.102, 7.623], [9.496, 5.555, 0.897], [1.806, 4.759, 5.149], [4.592, 9.879, 4.773], [9.403, 9.392, 5.569], [7.097, 5.615, 5.698], [6.81, 9.586, 0.024], [2.39, 5.588, 2.693], [0.843, 0.941, 1.158], [8.095, 7.643, 4.268], [8.673, 8.015, 1.798], [1.575, 8.513, 0.597], [1.614, 8.793, 3.818], [3.676, 9.646, 7.219], [7.564, 1.07, 3.171], [6.496, 6.044, 2.345], [1.512, 8.078, 8.367], [9.568, 10.1, 3.143], [4.088, 6.66, 0.973], [8.26, 7.784, 7.166], [3.695, 1.425, 0.298], [10.093, 3.278, 9.915], [4.168, 1.285, 8.218], [9.514, 9.591, 0.116], [8.48, 1.314, 0.373], [4.039, 4.19, 9.547], [4.827, 3.739, 1.555], [3.066, 7.309, 6.009], [3.057, 3.171, 6.85], [5.434, 2.223, 6.171], [1.657, 5.449, 7.579], [7.072, 10.287, 5.546], [3.905, 9.594, 9.849], [7.723, 3.625, 1.132], [9.397, 10.033, 8.265], [5.234, 5.3, 7.393], [6.376, 10.194, 8.185], [4.857, 1.812, 3.515], [8.945, 2.305, 5.609], [6.174, 2.295, 9.301], [6.003, 0.909, 1.308], [10.561, 3.654, 2.118], [6.421, 7.333, 9.09], [5.923, 7.947, 6.142], [7.763, 3.753, 3.535], [4.268, 7.203, 3.706], [1.091, 5.966, 10.364], [6.538, 9.144, 2.644], [8.786, 1.796, 8.432], [3.459, 9.651, 2.075], [2.923, 0.947, 5.499], [0.262, 7.306, 5.676], [10.245, 4.31, 6.417], [4.631, 4.574, 4.469], [0.465, 7.188, 2.407], [1.942, 3.487, 0.657], [0.707, 2.327, 7.398], [9.872, 5.205, 3.811], [3.621, 6.949, 8.897], [2.029, 2.869, 3.442], [9.473, 7.463, 9.167], [6.75, 4.899, 9.518]]}}, "run_times": ["melt and quench on the learned potential PET-MAD-S 1.6 (with VASP's single points, to correct its pressure), 6 runs (96 to 99 atoms): 6,491 to 7,224 s each on 4 vCPUs (AMD EPYC).", "r²SCAN+rVV10 relaxation in VASP, 6 runs (96 to 99 atoms): 255 to 1,175 s each on 16 vCPUs (AMD EPYC, Intel Xeon).", "r²SCAN response to a field in VASP, 4 runs (96 to 99 atoms): 770 to 1,406 s each on 16 vCPUs (AMD EPYC, Intel Xeon).", "r²SCAN+rVV10 force constants in VASP, 4 runs (96 to 99 atoms): 452 to 2,033 s each on 16 vCPUs (AMD EPYC, Intel Xeon).", "r²SCAN+rVV10 elastic constants in VASP, 6 runs (96 to 99 atoms): 644 to 1,374 s each on 16 vCPUs (AMD EPYC, Intel Xeon).", "HSE06 levels in VASP, 4 runs (96 to 99 atoms): 115 to 217 s each on 16 vCPUs (AMD EPYC, Intel Xeon).", "r²SCAN optical spectrum in VASP, 4 runs (96 to 99 atoms): 685 to 769 s each on 16 vCPUs (AMD EPYC, Intel Xeon)."]}